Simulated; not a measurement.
{"formula": "LaMo2B6", "space_group": "Immm", "property": "plasma frequency and Fermi velocity", "method": {"name": "r²SCAN", "program": "The DFT code and BoltzTraP2 26.3.1", "known_error": "In our tests on 28 metals, its plasma frequencies missed the measured ones by 13% in the median and were mostly too high, most of all in the magnets Fe and FeSn, at 1.7 and 2.6 times the measured."}, "notes": ["BoltzTraP2 interpolated the bands from 356 irreducible k-points. The sums over the Fermi surface are at 300 K, without spin–orbit coupling. The plasma frequency is Drude's, unscreened. All electrons are taken to have one mean free path λ, which isn't calculated. Correlations that make electrons heavier are left out."], "structure": {"cell": {"a": 3.195, "b": 7.029, "c": 8.606}, "sites": [["La", "2a", 0, 0, 0], ["Mo", "4j", 0.5, 0, 0.345], ["B", "4h", 0, 0.1539, 0.5], ["B", "8l", 0, 0.2367, 0.305]], "relaxed_in": "r²SCAN", "starting_structure": "a calculated one from the Alexandria database"}, "values": {"plasma_frequency_eV": 4.52, "rms_fermi_velocity_1e5_m_per_s": 5.13, "resistivity_times_mean_free_path_1e-16_ohm_m2": 13.1, "lowest_plasma_frequency_eV": 4.09, "highest_plasma_frequency_eV": 4.78, "resistivity_times_mean_free_path_along_best_axis_1e-16_ohm_m2": 11.0, "resistivity_times_mean_free_path_along_worst_axis_1e-16_ohm_m2": 16.9}, "ground_state": {"method": "r²SCAN", "program": "dft", "energy_above_hull_meV_per_atom": 67, "magnetic_order": "none"}, "notes_on_the_results": {"notes": ["The plasma frequency is 4.78 eV along c, 4.67 along a and 4.09 along b, with a root mean square of 4.52. On their own k-mesh, these sums have 0.32 states per eV and atom at the Fermi level.", "The resistivity times λ is 11.0 × 10⁻¹⁶ Ω m² along c, 12.7 along a and 16.9 along b, with a harmonic mean of 13.1."]}, "run_times": {"this_property": ["r²SCAN single point with band energies (9 atoms, 432 k-points, bands at 154 k-points): 15 s on 4 vCPUs (AMD EPYC).", "r²SCAN single point with band energies, 2 runs (9 atoms, 432 k-points): 4 s (bands at 356 k-points) and 7 s (bands at 320 k-points) on 16 vCPUs (AMD EPYC).", "BoltzTraP2, band interpolation and Boltzmann transport, 2 runs (9 atoms, 3 bands): 5 s (154 irreducible k-points) and 6 s (356 irreducible k-points) on 4 vCPUs (Intel Xeon).", "Together these used 4.7 vCPU-minutes."]}}